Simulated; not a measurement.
{"formula": "Mg4P6N12S", "space_group": "I-43m", "property": "Seebeck coefficient against doping and temperature", "of": {"carriers": "holes"}, "method": {"name": "Boltzmann equation at a constant relaxation time, on r²SCAN's bands with spin–orbit coupling", "program": "The DFT code and BoltzTraP2 26.3.1"}, "notes": ["BoltzTraP2 interpolated the bands from 71 k-points that symmetry leaves distinct, and misses further points near the edges by about 1 meV.", "Each mass is that of one parabolic band with as many holes and the same conductivity or Seebeck coefficient.", "While one sign of carrier conducts, the coefficient depends on how the relaxation time changes with energy, and not on its length. The second set of values has scattering in proportion to the density of states, which in doped crystals missed measurements by more, nearly always falling short, and sometimes had the wrong sign.", "Doping only moves the Fermi level in the static crystal's bands, which is crude at 10²¹ per cm³. Phonon drag and polarons are left out, and whether the crystal can be so doped or so heated isn't calculated.", "The remaining notes are on the crystal's structure and ground state.", "The gap in r²SCAN is typically 20 to 30% too narrow, by our tests."], "caution": "Some of these results are doubtful; see the notes after them.", "structure": {"cell": {"a": 8.285}, "sites": [["Mg", "8c", 0.1713, 0.1713, 0.1713], ["P", "12d", 0.25, 0.5, 0], ["N", "24g", 0.1428, 0.1428, 0.4173], ["S", "2a", 0, 0, 0]], "relaxed_in": "r²SCAN", "starting_structure": "a measured one from the Crystallography Open Database"}, "values": {"net_doping_per_cm3": [1e+18, 1e+19, 1e+20, 1e+21], "seebeck_coefficient_microvolt_per_K": {"300 K": [811, 613, 414, 216], "600 K": [855, 656, 458, 258], "900 K": [877, 679, 480, 281]}, "seebeck_coefficient_with_scattering_by_density_of_states_microvolt_per_K": {"300 K": [806, 608, 411, 222], "600 K": [895, 697, 498, 302], "900 K": [927, 728, 530, 331]}, "conductivity_over_relaxation_time_1e18_per_ohm_m_s": {"300 K": [0.0047, 0.046, 0.46, 4.4], "600 K": [0.0037, 0.037, 0.37, 3.6], "900 K": [0.0033, 0.033, 0.33, 3.2]}, "fermi_level_below_the_valence_band_top_eV": {"300 K": [-0.19, -0.13, -0.07, -0.01], "600 K": [-0.43, -0.31, -0.19, -0.06], "900 K": [-0.67, -0.49, -0.31, -0.13]}, "conductivity_mass_in_electron_masses": {"300 K": [6.1, 6.1, 6.1, 6.4], "600 K": [7.6, 7.6, 7.6, 7.8], "900 K": [8.6, 8.6, 8.6, 8.8]}, "seebeck_mass_in_electron_masses": {"300 K": [12, 12, 12, 11], "600 K": [8.2, 8.2, 8.2, 7.8], "900 K": [6.5, 6.5, 6.5, 6.3]}, "highest_power_factor_over_relaxation_time_1e10_W_per_m_K2_s": {"300 K": 21, "600 K": 24, "900 K": 25}, "doping_at_that_power_factor_per_cm3": {"300 K": 1e+21, "600 K": 1e+21, "900 K": 1e+21}, "seebeck_coefficient_at_that_power_factor_microvolt_per_K": {"300 K": 216, "600 K": 258, "900 K": 281}, "gap_of_these_bands_eV": 5.52}, "ground_state": {"method": "r²SCAN", "program": "dft", "energy_above_hull_meV_per_atom": 0, "magnetic_order": "none"}, "notes_on_the_results": {"notes": ["The holes are so heavy that they may hop rather than move in bands, which the calculation assumes.", "The bands have a gap of 5.52 eV, against a gap of 5.52 eV without spin–orbit coupling.", "Within 0.3 eV of their top, the valence bands have maxima at N (6 valleys), at H (one valley, 0.03 eV lower), at P (2 valleys, 0.04 eV lower) and at Γ (one valley, 0.11 eV lower). Valleys with a barrier of under 15 meV between them count as one.", "The highest power factor is sought among the dopings of 10¹⁷ to 10²¹ per cm³ that give the coefficient the carriers' own sign, and leave the Fermi level within 0.5 eV of the gap. At 300, 600 and 900 K it is still rising at one of those limits."], "on_the_method": {"known_error": "In our only tests with gaps over 1 eV in r²SCAN, on three oxides and TiCoSb, whose gaps reach 2.2 eV, it fell short of all 14 measured coefficients, typically by a third."}}, "run_times": {"this_property": ["r²SCAN+SOC single point with band energies, 3 runs (23 atoms, 32 k-points): from 17 s (bands at 8 k-points) to 69 s (bands at 83 k-points) on 16 vCPUs (AMD EPYC), summing to 1.8 min.", "BoltzTraP2, band interpolation and Boltzmann transport (23 atoms, 32 bands, 71 irreducible k-points): 11 s on 4 vCPUs (AMD EPYC).", "BoltzTraP2, band interpolation and search for valleys (23 atoms, 32 bands, 71 irreducible k-points): 3 s on 4 vCPUs (AMD EPYC).", "Together these used 30 vCPU-minutes."]}}